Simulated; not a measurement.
{"formula": "SrRuF6", "space_group": "P-1", "property": "magnetic ordering temperature, exchange couplings and magnons", "method": {"name": "r²SCAN fit to collinear orders' energies, with a classical Monte Carlo", "program": "The DFT code and UppASD 6.0.2", "known_error": "On insulators in our tests, it came within a quarter of the measured ordering temperature for 8 of 17, and was mostly too high."}, "notes": ["These values belong to the calculated collinear order, which may well not be the real one, and another order would have others.", "The couplings are from the energies of collinear orders, with the relaxed crystal held. 20 runs were made, in cells of up to 32 atoms. The k-meshes have 48 to 108 points.", "The model leaves out anisotropy, which can hold a collinear order against a small gain.", "The Curie–Weiss temperature is much rougher than an ordering temperature, and can have the wrong sign where couplings compete.", "A coupling's neighbours are the number of such pairs that an atom of its first site has, on average.", "With the same couplings, quantum spins S would have mean-field and Curie–Weiss temperatures (S + 1)/S times as large as these classical ones.", "The remaining notes are on the crystal's structure and ground state.", "r²SCAN can choose the wrong magnetic order, or give one to a crystal that really has none."], "caution": "Some of these results are doubtful; see the notes after them.", "structure": {"cell": {"a": 4.637, "b": 4.672, "c": 4.894, "alpha": 97.51, "beta": 97.85, "gamma": 98.33}, "sites": [["Sr", "1a", 0, 0, 0], ["Ru", "1h", 0.5, 0.5, 0.5], ["F", "2i", 0.1634, 0.2628, 0.573], ["F", "2i", 0.2541, 0.5612, 0.1649], ["F", "2i", 0.4369, 0.8401, 0.7456]], "relaxed_in": "r²SCAN", "starting_structure": "a calculated one from the Open Quantum Materials Database"}, "values": {"curie_temperature_K": null, "mean_field_temperature_K": null, "curie_weiss_temperature_K": 0.44, "model_keeps_the_order": false, "magnon_bandwidth_meV": null, "mean_spins_with_what_they_induce_μB": {"Ru": 2.0}, "chief_couplings": [{"pair": "Ru–Ru", "distance_Å": 4.64, "neighbours": 2, "J_meV": -0.22}, {"pair": "Ru–Ru", "distance_Å": 4.67, "neighbours": 2, "J_meV": 0.17}, {"pair": "Ru–Ru", "distance_Å": 4.89, "neighbours": 2, "J_meV": 0.11}, {"pair": "Ru–Ru", "distance_Å": 6.09, "neighbours": 2, "J_meV": 0.01}, {"pair": "Ru–Ru", "distance_Å": 6.27, "neighbours": 2, "J_meV": 0.07}, {"pair": "Ru–Ru", "distance_Å": 6.31, "neighbours": 2, "J_meV": -0.06}, {"pair": "Ru–Ru", "distance_Å": 6.99, "neighbours": 2, "J_meV": -0.01}]}, "ground_state": {"method": "r²SCAN", "program": "dft", "energy_above_hull_meV_per_atom": 0, "magnetic_order": "ferromagnetic", "kind_of_order_is_decided_in_this_method": false}, "notes_on_the_results": {"notes": ["Some of its fitted couplings may be false, so none of these values can be relied on.", "They are fitted to E = −Σ J e·e over pairs of unit vectors, so a positive J favours parallel spins. There are 7 couplings, out to 7.0 Å, which take in those of longer bonds. The fit misses the energies by 0.00 meV per spin, where those energies span 1.0 meV per spin. One of the orders lies 0.33 meV per spin below the calculated order.", "All of one atom's couplings add up to: Ru +0.11 meV.", "Cooled in UppASD, the model ends in a spiral with a period of about 8.7 Å, 0.34 meV per spin below this order. That gain is 85.5% of the cooled state's energy. In that state the Ru–Ru pairs at 4.64 Å that are parallel in this order have a mean cosine of −0.98, and the Ru–Ru pairs at 4.89 Å that are parallel in this order have a mean cosine of −0.50.", "In a classical Monte Carlo (UppASD) the cooled state orders at 1.6 K, against 3.0 K in mean field. Since that state isn't the collinear order that was calculated, neither of its temperatures is given as a value.", "The fit has strong couplings of opposite signs at about 6.3 Å. They may stand in for a longer bond that it lacks, in which case its ordering temperature and magnons may be far off.", "The remaining notes are on the crystal's structure and ground state.", "The crystal's relaxation began in space group R-3 with 8 atoms in the primitive cell, and didn't keep that symmetry.", "The magnetic order is undecided, since the lowest states are too close to rank with confidence.", "Without a U, the gap in r²SCAN of a compound with moments on an open d shell can be several times too narrow.", "The ground state leaves out spin–orbit coupling, which is strong on Ru, and can change or remove the moments, and with them the order and any gap."]}, "run_times": {"this_property": ["r²SCAN single point, 20 runs (spin-polarised): from 8 s (16 atoms, 100 k-points) to 33 s (32 atoms, 48 k-points) on 16 vCPUs (AMD EPYC), summing to 5.4 min.", "UppASD, classical Heisenberg Monte Carlo temperature scan with the model's ground state (1 spin and 7 couplings per cell, supercells of some thousands of spins): 54 s on 16 vCPUs (Intel Xeon).", "Together these used 1.7 vCPU-hours."]}}